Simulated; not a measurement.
{"material": "amorphous Ga₁₇Te₇₇Se₆", "nominal_atomic_percent": {"Ga": 17.0, "Se": 6.0, "Te": 77.0}, "how_its_cells_were_made": "A learned potential (a NEP) cooled 6 melts of about 100 atoms (starting temperature 1200 K) at 0.7 K/ps, under 0.3 GPa, and another, PET-MAD, annealed them. VASP, in r²SCAN+rVV10 without spin, then relaxed each glass's atoms and volume at 0 K. The melts were cooled under a load, which was chosen to bring six trial glasses near their measured densities. So fast a quench leaves more disorder than a real glass has, and the composition may really crystallise or unmix.", "cell": "Number 4 of 6. One cell's values scatter about the glass's.", "atoms_in_the_cell": {"Ga": 18, "Se": 6, "Te": 79}, "structure": {"method": "A learned potential's quench, last relaxed in r²SCAN+rVV10 by our DFT code.", "cubic_cell_side_angstrom": 15.261, "positions_angstrom": {"Ga": [[1.91, 14.86, 7.94], [1.37, 4.7, 15.24], [4.48, 14.11, 13.8], [15.08, 11.66, 8.91], [5.42, 10.82, 14.77], [8.14, 13.05, 9.22], [13.71, 5.7, 1.83], [13.39, 14.35, 0.02], [10.87, 3.23, 11.97], [2.39, 3.76, 11.84], [10.79, 1.61, 0.76], [5.05, 2.64, 14.56], [8.44, 1.42, 10.19], [3.67, 10.5, 3.61], [0.95, 0.92, 13.92], [9.46, 6.5, 6.28], [12.06, 3.85, 7.7], [1.52, 8.16, 2.06]], "Se": [[3.41, 12.07, 14.42], [0.29, 4.27, 2.02], [9.31, 1.46, 12.39], [8.56, 2.39, 1.27], [14.54, 7.86, 1.0], [0.63, 3.31, 13.42]], "Te": [[13.16, 11.13, 13.1], [1.13, 10.56, 3.02], [2.86, 6.52, 3.65], [14.42, 9.82, 5.48], [11.18, 8.6, 2.91], [4.66, 2.37, 11.95], [6.93, 6.61, 7.3], [3.21, 1.78, 8.56], [14.79, 6.98, 5.4], [1.74, 0.71, 1.14], [2.73, 0.02, 12.19], [14.75, 12.14, 15.14], [12.67, 5.73, 4.22], [1.67, 11.05, 7.07], [0.48, 10.17, 11.01], [10.75, 14.25, 0.13], [3.15, 12.06, 11.26], [5.1, 9.3, 1.68], [12.49, 10.98, 1.99], [0.54, 7.01, 14.02], [6.46, 14.97, 9.96], [6.52, 5.01, 3.61], [6.6, 8.67, 5.39], [12.43, 2.82, 14.25], [10.48, 0.61, 8.55], [10.4, 12.97, 10.54], [12.52, 2.59, 10.01], [1.04, 2.84, 9.84], [12.28, 6.68, 13.17], [13.57, 8.4, 10.34], [4.47, 12.74, 4.64], [15.07, 13.04, 5.0], [6.33, 0.48, 6.74], [12.08, 1.9, 3.0], [10.87, 13.08, 2.78], [1.72, 15.21, 5.28], [3.97, 9.45, 11.13], [11.54, 5.34, 0.31], [9.67, 9.16, 5.9], [2.93, 8.41, 15.16], [6.45, 4.75, 11.45], [6.54, 6.06, 15.26], [8.73, 7.84, 14.78], [10.06, 5.73, 11.87], [7.67, 3.6, 14.4], [3.56, 12.7, 8.37], [6.23, 9.38, 12.71], [5.25, 4.51, 6.02], [3.99, 6.09, 9.65], [6.62, 1.18, 4.07], [1.68, 7.14, 8.33], [6.93, 13.82, 12.9], [7.58, 14.22, 2.58], [8.57, 8.73, 2.12], [8.74, 14.24, 6.8], [11.51, 6.35, 7.83], [10.63, 10.76, 14.31], [1.17, 4.23, 6.08], [14.21, 0.28, 2.24], [3.12, 6.2, 12.29], [13.07, 14.44, 6.24], [11.34, 12.33, 6.13], [9.96, 2.63, 6.53], [12.84, 10.38, 7.97], [4.66, 0.42, 0.64], [13.79, 0.27, 13.0], [7.96, 3.84, 9.27], [14.21, 2.63, 6.45], [9.06, 9.3, 8.72], [7.56, 12.3, 15.18], [2.98, 2.69, 4.61], [3.73, 8.46, 5.44], [3.85, 4.42, 0.74], [9.24, 4.84, 4.24], [6.84, 10.88, 8.75], [14.92, 5.95, 9.75], [15.05, 14.23, 9.34], [7.13, 12.12, 4.31], [10.12, 10.39, 11.57]]}}, "density": {"method": "The volume that VASP's r²SCAN+rVV10 gave after the learned potential's quench.", "known_error": "It was about 4% under the measured density in 32 chalcogenide glasses and films.", "g_per_cm3": 5.52}, "thermal_conductivity": {"method": "Calculated by the harmonic theory of Allen and Feldman, in r²SCAN+rVV10 without spin, by our plane-wave PAW DFT code. That relaxed the cell's atoms again at its volume, to 0.003 eV/Å, and found its force constants by perturbation theory, at 420 eV and Γ. They were interpolated to 4×4×4 wavevectors. The long-ranged forces of the Born charges are left out in this cell, where the filled and empty levels at that k-point, which may be a defect's, lie within 0.5 eV, and the levels there are smeared by 0.05 eV. A mode's diffusivity sums its couplings to the others by the heat flux, and we gave that sum's delta function a Gaussian's standard deviation of 0.27 meV, which is four spacings of the lower half of the modes. The modes have Bose–Einstein statistics, and the structure is frozen at every temperature. Anharmonicity, the long free paths of sound waves, any electrons' heat and a film's interfaces are left out.", "known_error": "It usually reads low, and it failed its check on changes. For about 35 chalcogenide glasses and films at room temperature, it gave a median of about 0.75 of the measured value, and 0.6 to 1.15 for eight in ten. Most bulk selenides read about 0.7, as did Ge₂Sb₂Te₅, the best-measured film, while one laboratory's films and two Te-rich glasses mostly read high. It followed the changes among bulk Ge–Ga–Se glasses, but among like tellurides it did worse than assuming none. Other temperatures are unchecked, and many such glasses soften or crystallise below 600 K.", "at_300_k_w_per_m_k": 0.128, "along_x_y_and_z_at_300_k_w_per_m_k": [0.13, 0.134, 0.12], "by_temperature_w_per_m_k": {"100 K": 0.122, "150 K": 0.125, "200 K": 0.127, "250 K": 0.127, "300 K": 0.128, "400 K": 0.128, "500 K": 0.128, "600 K": 0.128}}, "run_times": ["r²SCAN+rVV10 relaxation, perturbation theory and Allen–Feldman sums in our DFT code (103 atoms): 3,906 s on 16 vCPUs (AMD EPYC)."]}